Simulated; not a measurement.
{"formula": "InGaP2", "space_group": "P-4m2", "property": "point defect", "of": {"defect": "Mg on In's site"}, "method": {"name": "DD-RSH-CAM supercell at one k-point, with the atoms relaxed from where r²SCAN left them after a search in PBEsol, and corrected for its size, with r²SCAN's changes of energy in a larger supercell of 96 atoms", "program": "VASP 6.6.1, with our DFT code for the band gap and the permittivities, and pydefect 0.10.1 for the correction", "known_error": "Four deep acceptors' levels were 0.4 to 1.2 eV deeper than measured; those tests had no larger supercell and no relaxation in the hybrid."}, "notes": ["Charges from +1 to −1 were calculated, in a supercell of 48 atoms whose images lie 10.6 Å apart. There, at one mean-value k-point, away from Γ, VASP relaxed eight defect structures with PBEsol, and then, with r²SCAN, the best at each charge that the defect held. A relaxation stops, often at its first step in the second functional, once it is predicted to gain under 4 meV more in the first or 8 meV in the second, and that gain is counted. One that runs out of steps may have up to 50 meV left. The size correction (after Kumagai and Oba) uses a static permittivity of 12.2 to 12.3 by axis.", "Only the nearest neighbours are listed, so longer bonds may be left out.", "The remaining notes are on the crystal's structure and ground state.", "The gap in r²SCAN is typically 20 to 30% too narrow, by our tests."], "caution": "Some of these results are doubtful; see the notes after them.", "structure": {"cell": {"a": 4.002, "c": 5.718}, "sites": [["In", "1a", 0, 0, 0], ["Ga", "1c", 0.5, 0.5, 0.5], ["P", "2g", 0, 0.5, 0.2714]], "relaxed_in": "r²SCAN", "starting_structure": "an ordered model of a disordered alloy, made by putting other elements into a structure from the Materials Project or the Crystallography Open Database and relaxing it with the learned potential PET-OMat"}, "values": {"host_band_gap_eV": 1.82, "stable_charges": [0, -1], "transition_levels": [{"charges": "0/-1", "above_valence_band_eV": null, "below_conduction_band_eV": null}]}, "ground_state": {"method": "r²SCAN", "program": "our DFT code", "energy_above_hull_meV_per_atom": 29, "magnetic_order": "none"}, "notes_on_the_results": {"notes": ["VASP then relaxed the perfect cell and three of the defect's structures in DD-RSH-CAM, on the same lattice. The perfect cell's atoms moved by up to 0.02 Å, which gained 0.01 eV, and the defect's structures were given the same moves beforehand. The valence-band top is the perfect cell's highest level, moved by r²SCAN's step from its k-point to the true top. The gap of 1.82 eV is DD-RSH-CAM's by our DFT code on r²SCAN's structure, plus the 0.01 eV by which relaxing widened it at the cell's k-point. DD-RSH-CAM's share of exact exchange falls from 100% at short range to 10% at long range, which is the inverse of the crystal's electronic permittivity, and is half way between at 0.4 Å.", "A carrier is widely spread in the hybrid. In so small a cell its exchange with itself and the size correction then make its level too deep, so that isn't settled. In our tests such acceptors came out 0.15 to 0.35 eV deeper than measured.", "With r²SCAN, VASP also relaxed the states that are stable or nearly so in a larger supercell, of 96 atoms whose images lie 14.0 Å apart, and corrected them likewise. That changed their energies by −0.21 eV at 0 and 0.00 eV at −1. DD-RSH-CAM wasn't run in that cell, and its energies at those charges are given the same changes.", "As the Fermi level rises through the gap, the defect's charge goes from 0 to −1. (0/−1) isn't settled, and came out 0.26 eV above the valence-band top and 1.56 eV below the conduction-band bottom. No positive state was found to be stable in the gap.", "Counting from the valence-band top, the study from r²SCAN's energies, in HSE06's gap of 1.8 eV, has (0/−1) shallow, about 0.038 eV from the valence-band top by a hydrogen-like model.", "At a charge of −1, it has 4 P at 2.48 Å, where In had 4 P at 2.53 Å. At a charge of 0, with one unpaired electron and 66% of the atoms' spin on four P, it has 4 P at 2.46 to 2.55 Å, where In had 4 P at 2.53 Å.", "The defect's own relaxation in DD-RSH-CAM gained 0.01 eV at +1, 0.01 eV at 0 and 0.01 eV at −1. At a charge of 0 a carrier has a wide orbital, which in so small a cell gains up to 0.19 eV too much by exchange with itself, so it may be bound that much less.", "The following capture's numbers are only for information, and aren't settled, since its level isn't. At a charge of 0 the defect can capture an electron from the conduction-band bottom, which frees 1.56 eV. The atoms then move, by 1.3 amu^½ Å in mass-weighted distance, and give 0.15 eV to phonons, so the emission peaks at 1.41 eV. Of that relaxation, 0.04 eV is the correction for the cell's size, mostly for the ions' polarisation beyond it. The motion and its forces are only those within the cell. By the forces that set off that motion, the phonons' mean energy is 33 meV, and so the Huang–Rhys factor is 4.5. That makes the band 0.17 eV wide at half its height in the cold, and 0.22 eV at 300 K. The two states' parabolas cross 3.3 eV up, which is the classical barrier to capture without light. Any error in DD-RSH-CAM's gap passes into these energies.", "The remaining notes are on the crystal's structure and ground state.", "Another structure of this formula, one from Alexandria in space group I-42d, lies 17 meV per atom below the crystal."]}, "run_times": {"this_property": ["Our DFT code, r²SCAN DFPT permittivity and Born charges with their ground state (4 atoms, 256 k-points, 864-point k-mesh for the density and further k-points of its own for the field's response): 60 s on 4 vCPUs (AMD EPYC).", "Our DFT code, RPA@r²SCAN dielectric matrix at one q-point with its ground state (4 atoms, 4 k-points, 822 empty bands, 150 eV screening cutoff): 6 s on 4 vCPUs (AMD EPYC).", "Our DFT code, DD-RSH-CAM single point (4 atoms, 245 k-points): 14 s on 16 vCPUs (AMD EPYC).", "Our DFT code, DD-RSH-CAM's screened stand-in single point with band energies (4 atoms, 245 k-points, bands at 1 k-point): 24 s on 16 vCPUs (AMD EPYC).", "Our DFT code, r²SCAN single point (4 atoms, 96 k-points): 8 s on 4 vCPUs (Intel Xeon Platinum 8488C).", "Our DFT code, HSE06 single point with band energies (4 atoms, 245 k-points, bands at 1 k-point): 27 s on 16 vCPUs (AMD EPYC).", "Our DFT code, r²SCAN single point with band energies (4 atoms, 245 k-points, bands at 4 k-points): 6 s on 4 vCPUs (AMD EPYC).", "Our DFT code, r²SCAN DFPT Γ-point phonons, permittivity and Born charges with their ground state (4 atoms, 256 k-points, 864-point k-mesh for the density and further k-points of its own for the field's response): 58 s on 4 vCPUs (Intel Xeon 6975P-C).", "pydefect, finite-size charge corrections, 12 runs: 2 to 3 s each on 4 vCPUs (AMD EPYC), summing to 25 s.", "Its runs, timed or not, include those on the perfect crystal, and the semilocal search for the defect's structures."]}}